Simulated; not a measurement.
{"step": "HBr* → Br* + H*", "covered_by": "Br*, 10 in the cell, or 6.5 a nm²", "face": "NbSi₂(10-12)", "about": "Part of a network of reactions for the thermal atomic layer deposition of NbSi2 on itself. The slab was cut from the crystal at rev-vdW-DF2's lattice (a = 4.810, c = 6.607 Å), and is 7.6 Å thick, with its lowest 52% of atoms held and Si outermost. In rev-vdW-DF2 it had the lowest surface energy, by only 1 to 3%, of 24 endings of 6 low-index faces that aren't polar, each in its smallest cell, at chemical potentials midway between those of the film's equilibria with its two neighbouring solids. In rev-vdW-DF2's tests of this slab with Cl, CO and an adatom, a finer k-mesh than the energies' moved an energy of adsorption by up to 0.006 eV (0.5%), a wider cell (where the site was the same) by 0.01 eV (1.0%), and more held layers by 0.03 eV (2.5%), where the percentages are of those energies' mean size.", "method": "Plane-wave PAW DFT in our DFT code. rev-vdW-DF2 made the structures and vibrations, from starts that learned potentials proposed, and r²SCAN+rVV10, optB88-vdW and RPBE are single points on those structures. optB88-vdW is close kin to rev-vdW-DF2, so their agreement shows little. RPBE has no dispersion, so it binds large fragments too weakly, to the slab and to each other. A star marks what is adsorbed. Energies are electronic, with no zero-point energy unless they say so. PET-MAD ran with D3 dispersion. The slab is Nb27Si60, with its lowest 45 atoms held, in a cell of 1.53 nm² by 25 Å, with a dipole correction. Its k-mesh is 2×2 shifted for structures and 3×3 shifted for energies, which are extrapolated from a Gaussian smearing of 0.2 eV. Each energy had a search for lower electronic states. rev-vdW-DF2's also tested for a magnet, and the other methods have spin only where it found one. In a bond or a structure the slab's atoms are marked (s) and the layer's (l), and z is from the slab's highest atom under the layer alone. Atoms count as bonded within 1.22 times the sum of their covalent radii plus 0.1 Å, and hollows of different stacking aren't told apart. Wavenumbers are with the slab held still, so by the reduced mass the stretch of a bond to one of its atoms is too low, by up to about half where that atom is much the lighter. The layer is held still too, so the stretch of a heavy atom's bond to one of its light atoms can be several times too low. The layer's copies are spectators, and whatever the equation names is added to them. Every structure has that same count, which stay whole on the slab but are arranged anew, and its energy is taken against the layer alone, as its own search arranged it, which needn't be the lowest way. What is added can squeeze the spectators into the rest of a small cell, which can cost more than on a wide face at this coverage. Only a metal atom that is added, bare or in a complex, may bond to spectators, and not if one of its ligands is their like. Any other bond to one counts as another species, and so as another step. Whether such a layer would form, or last at a process's temperature, isn't tested here. Each reactant and product is at its lowest found, in a cell of its own with the whole layer.", "the_layer_alone_in_rev-vdW-DF2": {"copies_by_their_bonds": {"Br to 1 Nb and 1 Si": 6, "Br to 1 Si": 3, "Br to 1 Nb and 2 Si": 1}, "it_rebuilds_the_face": "It moves atoms of the slab by up to about 1.2 Å."}, "search": "The learned potential PET-MAD began 18 scans and 40 guesses with the bonds half made, tried tops in 112 further arrangements of the spectators, and refined the lowest. A further search put DFT's top on the clean face among the spectators. DFT tried only the lowest few paths, and a lower one may exist. Moves between sites, of the spectators too, are taken to be faster than the step.", "known_errors": ["Against 15 barriers of small molecules on Ru, Rh, Ir and NiAl, derived from measurements (three are those of functionals that match molecular beams, one of them RPBE), the mean absolute error was 0.41 eV (46% of the mean size) in rev-vdW-DF2, 0.50 (55%) in r²SCAN+rVV10, 0.35 (39%) in optB88-vdW and 0.16 (18%) in RPBE. On average rev-vdW-DF2 put the 7 from the gas 0.56 eV (77%) too low, the 5 splittings on the surface 0.29 eV (31%) too low and the 3 recombinations 0.28 eV (22%) too high. In rev-vdW-DF2, 29 differences between them of over 0.2 eV (0.87 on average) were 58% off, and 86% had the right sign. So rev-vdW-DF2 missed our pass mark (0.2 eV and 25%, with differences under 50% off and 85% right in sign). RPBE met it. Trends between faces are barely tested. No measured case had a halogen, a precursor or a large ligand, or was on Mo or a silicide.", "That check is of clean faces. Among spectators only two values were checked, water's binding among O on Ru and CO's barrier to burning among O on Rh (with 0.44 of a layer, against the measured 0.5), and the mean absolute error was 0.18 eV (20% of the mean size) in rev-vdW-DF2, 0.33 (37%) in r²SCAN+rVV10, 0.18 (21%) in optB88-vdW and 0.27 (30%) in RPBE. These are too few for a pass.", "A lower arrangement may exist. A fragment that is no step's reactant has seldom had such a start.", "Of 161 random states and tops on covered faces, a search twice as long from another seed found one lower by over 0.1 eV for 29 (18%), by 1.12 eV at most, and only a higher one for 25. It found one for 1 of the 2 that had none.", "In 14 random cases with no spin in the narrower cells, VASP's r²SCAN+rVV10 gave the saddles' heights over their two ends within 0.008 eV of this program's on average (1.0% of their mean size), and 0.04 eV at worst."], "outcome": "The top is a saddle that was converged on DFT's forces, with a negative curvature along its mode. DFT relaxations from its two sides gave the structures before and after it. Those could stop at 0.05 eV/Å, so either may be a shelf and no true minimum.", "top_above_the_reactants_eV": {"covered": {"rev-vdW-DF2": 0.66, "r²SCAN+rVV10": 0.69, "optB88-vdW": 0.69, "RPBE": 1.09, "range": "0.43 eV, 55% of their mean size (0.03 eV without RPBE)"}, "clean": {"rev-vdW-DF2": 0.1, "r²SCAN+rVV10": 0.09, "optB88-vdW": 0.11, "RPBE": 0.13}}, "top_above_the_free_molecule_eV": {"covered": {"rev-vdW-DF2": 0.39, "r²SCAN+rVV10": 0.41, "optB88-vdW": 0.37, "RPBE": 1.13, "range": "0.76 eV, 132% of their mean size (0.04 eV without RPBE)", "signs": "agree"}, "clean": {"rev-vdW-DF2": -0.17, "r²SCAN+rVV10": -0.19, "optB88-vdW": -0.18, "RPBE": 0.17}}, "top_above_the_products_eV": {"covered": {"rev-vdW-DF2": 1.33, "r²SCAN+rVV10": 1.43, "optB88-vdW": 1.34, "RPBE": 1.25, "range": "0.18 eV, 13% of their mean size (0.10 eV without RPBE)"}, "clean": {"rev-vdW-DF2": 1.86, "r²SCAN+rVV10": 2.03, "optB88-vdW": 1.83, "RPBE": 1.62}}, "reaction_energy_eV": {"covered": {"rev-vdW-DF2": -0.67, "r²SCAN+rVV10": -0.74, "optB88-vdW": -0.64, "RPBE": -0.16, "range": "0.58 eV, 105% of their mean size (0.10 eV without RPBE)", "signs": "agree"}, "clean": {"rev-vdW-DF2": -1.76, "r²SCAN+rVV10": -1.94, "optB88-vdW": -1.72, "RPBE": -1.49}}, "rise_of_the_top_from_the_clean_face_eV": {"rev-vdW-DF2": 0.56, "r²SCAN+rVV10": 0.6, "optB88-vdW": 0.56, "RPBE": 0.96, "range": "0.40 eV, 60% of their mean size (0.04 eV without RPBE)", "signs": "agree"}, "rates": {"about": "By transition-state theory, at kT/h over the highest in free energy of the top and the two sides, with no tunnelling, diffusion or count of equivalent paths. Where two fragments meet, a constant is per site, and is to be multiplied by both coverages. The adsorbate's atoms vibrate harmonically on a rigid slab, with imaginary modes and those under 50 cm⁻¹ raised to that, which understates the entropy of what is loosely bound. They leave out the layer's own vibrations and the entropy of its arrangements.", "°C": [200, 300, 400], "forward": {"rev-vdW-DF2_zero_point_change_to_the_top_eV": -0.06, "rev-vdW-DF2_prefactor_over_the_top_at_300_°C_per_s": "1.7e+12", "log10_rate_constant_per_s": {"rev-vdW-DF2": [5.8, 6.9, 7.7], "r²SCAN+rVV10": [5.5, 6.7, 7.6], "optB88-vdW": [5.4, 6.6, 7.5], "RPBE": [1.2, 3.1, 4.5], "range": [4.6, 3.8, 3.2], "range_without_RPBE": [0.4, 0.3, 0.2]}}, "backward": {"rev-vdW-DF2_zero_point_change_to_the_top_eV": -0.09, "rev-vdW-DF2_prefactor_over_the_top_at_300_°C_per_s": "3.7e+13", "log10_rate_constant_per_s": {"rev-vdW-DF2": [0.3, 2.7, 4.4], "r²SCAN+rVV10": [-0.8, 1.8, 3.6], "optB88-vdW": [0.2, 2.6, 4.3], "RPBE": [1.1, 3.4, 5.0], "range": [1.9, 1.6, 1.4], "range_without_RPBE": [1.1, 0.9, 0.8]}}, "from_the_gas": {"about": "Of an ideal gas that is trapped at every collision, and then either leaves or takes this step, on 15 sites a nm². It assumes a free way to where the path begins, which may be a ready hole in the layer, so the real chance may be orders of magnitude lower.", "collisions_per_site_and_s_at_10_Pa": [9000.0, 8200.0, 7500.0], "log10_chance_per_collision_if_the_way_in_is_free": {"rev-vdW-DF2": [-6.2, -5.4, -4.9], "r²SCAN+rVV10": [-6.4, -5.6, -5.0], "optB88-vdW": [-6.0, -5.3, -4.7], "RPBE": [-14.1, -11.9, -10.4], "range": [8.1, 6.6, 5.7], "range_without_RPBE": [0.4, 0.3, 0.3]}}}, "in_rev-vdW-DF2": {"apart": {"HBr*": "it lies clear of the slab", "Br*": "Br to 1 Nb and 1 Si", "H*": "H to 1 Nb and 1 Si"}, "along_the_path": {"before": {"eV_against_the_top_on_the_structures_mesh": -0.28, "parting_Br1–H2_Å": 1.48, "bonded": "Br to 1 Nb"}, "top": {"eV_against_the_top_on_the_structures_mesh": 0.0, "parting_Br1–H2_Å": 1.53, "bonded": "Br to 1 Nb"}, "after": {"eV_against_the_top_on_the_structures_mesh": -0.65, "parting_Br1–H2_Å": 2.51, "bonded": "Br to 1 Nb and 1 Si; H to 2 Nb and 1 Si"}}, "at_the_top": {"bonds_to_the_slab_Å": {"Br1–Nb(s)": [2.95]}, "own_bonds_Å": {"Br1–H2": 1.53}, "bader_charge_e": -0.11, "bader_charges_e": {"Br1": -0.21, "H2": 0.09}, "work_function_eV": {"the_layer_alone": 4.99, "with_it": 5.02}, "wavenumbers_cm-1": "400i 73 79 120 235 1598", "to_the_nearest_spectators_Å": ["H2–Br(l) 2.54", "Br1–Br(l) 3.25", "Br1–Br(l) 3.62"], "structure_Å": "Br1 0.00 0.00 1.47; H2 0.58 -1.15 0.63; Nb(s) 0.44 0.11 -1.44; Br(l) 0.81 -3.55 1.43; Br(l) 1.08 3.07 1.59; Br(l) -2.87 -2.14 0.96"}}, "notes": ["On the clean face, the saddle's mode hardly changes the reacting Br–H distance, so it's mainly another motion, such as a turn, a slide or an approach to the slab."], "notes_on_the_results": {"doubts": ["HBr*, with the layer, moves an atom of the slab by about 1.21 Å, so it doesn't simply lie on the face as that was cut.", "Br*, with the layer, moves an atom of the slab by about 1.21 Å, so it doesn't simply lie on the face as that was cut.", "H*, with the layer, moves an atom of the slab by about 1.17 Å, so it doesn't simply lie on the face as that was cut.", "The top, with the layer, moves an atom of the slab by about 1.23 Å, so it doesn't simply lie on the face as that was cut."]}, "run_times": ["a search for a fragment's layers with the learned potential PET-MAD (109 atoms): 3,248 s on 16 vCPUs (AMD EPYC).", "anneals by molecular dynamics, and relaxations with a learned potential, and not DFT (97 atoms): 101 s on one shared H100.", "relaxations with a learned potential, and not DFT (97 atoms): 2 s on one shared H100.", "rev-vdW-DF2 relaxation of a slab in our DFT code, 4 runs (97 atoms): 84 to 143 s each on 16 vCPUs (AMD EPYC).", "rev-vdW-DF2 single point on a slab in our DFT code, with a search for lower electronic states, 3 runs (97 to 99 atoms): 35 to 739 s each on 16 vCPUs (AMD EPYC, Intel Xeon).", "a search for a fragment's poses with the learned potential PET-MAD (89 atoms): 99 s on 16 vCPUs (AMD EPYC).", "a search for a step's saddles with the learned potential PET-MAD, 3 runs (89 to 99 atoms): 625 to 1,397 s each on 16 vCPUs (AMD EPYC).", "a search for a fragment's poses among spectators with the learned potential PET-MAD (99 atoms): 450 s on 16 vCPUs (AMD EPYC).", "rev-vdW-DF2 search for a saddle and its ends in our DFT code, with the learned potential PET-MAD choosing the steps, 3 runs (99 atoms): 499 to 681 s each on 16 vCPUs (AMD EPYC, Intel Xeon).", "r²SCAN+rVV10 single point on a slab in our DFT code, with a search for lower electronic states, 2 runs (97 to 99 atoms): 128 to 182 s each on 16 vCPUs (AMD EPYC).", "optB88-vdW single point on a slab in our DFT code, with a search for lower electronic states, 2 runs (97 to 99 atoms): 50 s each on 16 vCPUs (AMD EPYC).", "RPBE single point on a slab in our DFT code, with a search for lower electronic states, 2 runs (97 to 99 atoms): 34 to 42 s each on 16 vCPUs (AMD EPYC).", "rev-vdW-DF2 force constants of an adsorbate by finite differences in our DFT code (99 atoms): 221 s on 16 vCPUs (AMD EPYC)."]}